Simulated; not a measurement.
{"formula": "MnAlW2O8", "space_group": "Pc", "property": "band gap", "method": {"name": "HSE06, without phonons or spin–orbit coupling", "program": "dft", "known_error": "In our tests on 44 magnetic insulators of 3d metals, HSE06 missed the measured gap, mostly an edge of absorption, by 0.7 eV on average, and was usually too wide."}, "notes": ["Whether the gap is direct is judged in the zone of the magnetic cell, which is twice as large as the crystal's primitive cell and folds its bands.", "Spin–orbit coupling, which is left out, may change this gap.", "An atomic sphere holds only a third to three quarters of a 4d or 5d ion's spin.", "The remaining notes are on the crystal's structure and ground state.", "The gap in r²SCAN+U may be too narrow, but a U on Mo or W can also open a gap in a crystal that is really a metal.", "The magnetic orders were compared without spin–orbit coupling, which is strong on W, and can change which is lowest.", "r²SCAN+U can choose the wrong magnetic order, or give one to a crystal that really has none."], "caution": "Some of these results are doubtful; see the notes after them.", "structure": {"cell": {"a": 5.025, "b": 5.576, "c": 10.366, "beta": 117.93}, "sites": [["Mn", "2a", 0, 0.154, 0], ["Al", "2a", 0.4984, 0.1654, 0.5011], ["W", "2a", 0.2422, 0.3247, 0.7468], ["W", "2a", 0.7425, 0.3337, 0.2504], ["O", "2a", 0.18, 0.3817, 0.3576], ["O", "2a", 0.2572, 0.1042, 0.8785], ["O", "2a", 0.2841, 0.1396, 0.6025], ["O", "2a", 0.325, 0.39, 0.1391], ["O", "2a", 0.6905, 0.3798, 0.8511], ["O", "2a", 0.7023, 0.1459, 0.3844], ["O", "2a", 0.7521, 0.1069, 0.1235], ["O", "2a", 0.7977, 0.3865, 0.6263]], "relaxed_in": "r²SCAN+U (U = 1.7 eV on Mn and 3 eV on W)", "starting_structure": "a calculated one from the Materials Project"}, "values": {"band_gap_eV": 1.46, "gap_type": "indirect", "least_direct_gap_eV": 1.49, "band_gap_with_spin_orbit_eV": null, "sizes_of_the_largest_moments_within_atomic_spheres_μB": {"Mn": 4.07, "W": 0.36}}, "ground_state": {"method": "r²SCAN+U", "program": "dft", "energy_above_hull_meV_per_atom": 66, "band_gap_eV": 1.61, "band_gap_with_spin_orbit_eV": 1.49, "magnetic_order": "antiferromagnetic"}, "notes_on_the_results": {"notes": ["HSE06 can hold up moments and open a false gap in a compound of a 4d or 5d metal that is really a metal, as many ruthenates and molybdates are.", "HSE06 with spin–orbit coupling isn't set up here for magnets. The change that the coupling makes in r²SCAN+U would leave a gap of 1.34 eV, but what it does to this partly filled shell there needn't hold in HSE06.", "The remaining notes are on the crystal's structure and ground state.", "The ground state's band edges weren't searched for again with spin–orbit coupling, so its gap with that may be too wide."]}, "run_times": {"this_property": ["HSE06 single point with band energies, 2 runs (48 atoms, 16 k-points, bands at 4 k-points, spin-polarised): 85 to 95 s each on 32 vCPUs (AMD EPYC).", "PBEsol+U single point, 2 runs (48 atoms, 9 k-points, spin-polarised): 16 to 24 s each on 4 vCPUs (AMD EPYC).", "PBEsol+U search for the lowest filling of the orbitals (48 atoms, 9 k-points, spin-polarised, light settings): 2.1 min on 16 vCPUs (AMD EPYC).", "Together these used 2.2 vCPU-hours."]}}